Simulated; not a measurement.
{"formula": "Sm3Si2O6Cl5", "space_group": "C2/m", "property": "electric field gradients and quadrupole couplings", "method": {"name": "r²SCAN", "program": "our DFT code", "known_error": "In our tests on 74 crystals, 83 quadrupole couplings of various elements lay typically 10% from the measured ones, and within 25% four times in five, though small ones can be far off."}, "notes": ["The gradients are for atoms at rest. Vzz is the tensor's principal value of largest size. A coupling is the size of eQVzz/h, for the isotope's tabulated quadrupole moment Q (Stone, IAEA, INDC(NDS)-0833, 2021). A site's number counts its element's sites in the structure's order.", "Any hyperfine field from the 4f moments of Sm is left out.", "The remaining notes are on the crystal's structure and ground state.", "Sm is calculated as trivalent, with its 4f electrons held in the core, so their moment and levels are left out. Its PAW file is pslibrary's, regenerated with an added f projector that was set by agreement with VASP.", "Sm's empty 4f level may really lie below the conduction band, and narrow the gap.", "The gap in r²SCAN is usually too narrow, unless a real 4f level lies inside it."], "caution": "Some of these results are doubtful; see the notes after them.", "structure": {"cell": {"a": 10.64, "b": 10.579, "c": 11.913, "beta": 103.1}, "sites": [["Sm", "4e", 0.25, 0.25, 0], ["Sm", "8j", 0.1665, 0.248, 0.6687], ["Si", "8j", 0.036, 0.1445, 0.1419], ["O", "4g", 0, 0.1465, 0], ["O", "4i", 0.0464, 0, 0.1865], ["O", "8j", 0.086, 0.2155, 0.828], ["O", "8j", 0.1736, 0.2147, 0.1719], ["Cl", "4i", 0.2314, 0, 0.6684], ["Cl", "4i", 0.3157, 0, 0.0036], ["Cl", "4i", 0.3819, 0, 0.3588], ["Cl", "8j", 0.106, 0.2127, 0.4203]], "relaxed_in": "r²SCAN", "starting_structure": "a calculated one from the Materials Project"}, "values": {"sites": {"Sm1": {"Vzz_1e21_V_per_m2": null}, "Sm2": {"Vzz_1e21_V_per_m2": null}, "Si": {"Vzz_1e21_V_per_m2": 3.95, "asymmetry": 0.65}, "O1": {"Vzz_1e21_V_per_m2": 7.92, "asymmetry": 0.27, "isotope": "17O", "quadrupole_coupling_size_MHz": 4.91, "highest_NQR_line_MHz": 1.45}, "O2": {"Vzz_1e21_V_per_m2": 9.07, "asymmetry": 0.29, "isotope": "17O", "quadrupole_coupling_size_MHz": 5.62, "highest_NQR_line_MHz": 1.66}, "O3": {"Vzz_1e21_V_per_m2": 4.19, "asymmetry": 0.28, "isotope": "17O", "quadrupole_coupling_size_MHz": 2.59, "highest_NQR_line_MHz": 0.766}, "O4": {"Vzz_1e21_V_per_m2": 4.22, "asymmetry": 0.3, "isotope": "17O", "quadrupole_coupling_size_MHz": 2.62, "highest_NQR_line_MHz": 0.771}, "Cl1": {"Vzz_1e21_V_per_m2": 6.7, "asymmetry": 0.36, "Vzz_axis": "along b", "isotope": "35Cl", "quadrupole_coupling_size_MHz": 13.2, "highest_NQR_line_MHz": 6.76}, "Cl2": {"Vzz_1e21_V_per_m2": 6.79, "asymmetry": 0.54, "Vzz_axis": "along b", "isotope": "35Cl", "quadrupole_coupling_size_MHz": 13.4, "highest_NQR_line_MHz": 7.02}, "Cl3": {"Vzz_1e21_V_per_m2": 7.01, "asymmetry": 0.1, "Vzz_axis": "along b (towards a neighbouring Sm)", "isotope": "35Cl", "quadrupole_coupling_size_MHz": 13.8, "highest_NQR_line_MHz": 6.93}, "Cl4": {"Vzz_1e21_V_per_m2": -4.83, "asymmetry": 0.41, "Vzz_axis": "at 81° to its shortest bond (to Sm)", "isotope": "35Cl", "quadrupole_coupling_size_MHz": 9.54, "highest_NQR_line_MHz": 4.9}}}, "ground_state": {"method": "r²SCAN", "program": "our DFT code", "energy_above_hull_meV_per_atom": 12, "magnetic_order_without_4f_moments": "none"}, "notes_on_the_results": {"notes": ["In 10²¹ V/m², Vzz comes out as −24.6 (asymmetry 0.19) at Sm1 and −10.2 (asymmetry 0.34) at Sm2. That isn't given as a value, since the 4f electrons are frozen as a round shell, which leaves out their own gradient.", "By Löwdin's projections, Cl1's p orbital along the axis of Vzz holds 1.74 electrons, and the two across it 1.88 each on average; Cl2's p orbital along the axis of Vzz holds 1.74 electrons, and the two across it 1.88 each on average; Cl3's p orbital along the axis of Vzz holds 1.74 electrons, and the two across it 1.88 each on average. These counts move charge from anions to cations, so they compare only between sites with like neighbours, and to about 0.03 electron. In our tests an imbalance of under 0.2 electron followed the gradient poorly."]}, "run_times": {"this_property": ["Our DFT code, r²SCAN single point with electric field gradients (32 atoms, 72 k-points): 14 s on 16 vCPUs (AMD EPYC).", "Our DFT code, r²SCAN single point (32 atoms, 72 k-points): 25 s on 16 vCPUs (AMD EPYC).", "Together these used 10 vCPU-minutes."]}}